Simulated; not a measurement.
{"material": "Fd-3m ZrW₂(111) on Pm-3m Fe₄N(111)", "family": "joints between two conductors", "design": {"substrate": "Fe4N", "film": "ZrW2", "fit": 1}, "method": "One abrupt interface between two stoichiometric slabs in vacuum, at 0 K, with the film strained to the substrate. Indices are on the axes of each space group's standard setting. Each crystal was relaxed beforehand in r²SCAN+rVV10 in VASP. The learned potential PET-MAD ranked its faces and endings, and with D3 chose the arrangement, and but for magnetic metals and some other magnets set the film's thinning and inner displacements and each slab's far face, which DFT holds as they are. r²SCAN+rVV10 in our DFT code (PAW, 480 eV, dipole correction) relaxed up to 6 Å on each side of the interface, and the same atoms of each slab alone, for up to three pairs of endings. The values are those of the pair with the highest work of separation less the cost of its two cuts, which is the potential's less what the bare slabs gain in DFT.", "check_against_measurements": {"summary": "The works were compared with published values for 30 pairs. The 6 pairs of solid elements, whose values rest on estimated surface energies, were 0.27 J/m² off (root mean square), but the 24 of a metal on a carbide, nitride or boride, mostly measured as liquid drops and then raised by 28% (the median by which the solid metals' calculated surface energies exceed their liquids' measured surface tensions), were 1.3 J/m² too high on average, and their differences hardly beat predicting none (1.15 against 1.26 J/m²). The work functions of 41 faces, nearly all of elements, were 0.31 eV off, and 0.11 eV too low on average. Works between other compounds, and the distance, are unchecked. About a fifth of the library was added after this comparison: most of its magnets, ordered alloys and semimetals, every crystal of over 24 atoms, and those with Pr, Nd or a noble gas.", "properties": {"work of separation": {"bar": "missed, with an error in a change of 1.18 J/m², against a bar of 0.45 and 1.44 for predicting no change", "least_change_taken_as_resolved": "1.45 J/m²"}, "contact potential": {"bar": "missed, with an error in a change of 0.41 eV, against a bar of 0.30 and 0.82 for predicting no change", "least_change_taken_as_resolved": "0.45 eV"}}}, "warnings": ["r²SCAN often makes a magnetic metal's moments too large, as it may Fe₄N's.", "Nothing tests how far the two crystals would react in time, or whether this interface could be grown. Other faces, endings or oxygen contents can give very different values."], "substrate": {"formula": "Fe4N", "space_group": "Pm-3m", "lattice_lengths_A": [3.789, 3.789, 3.789], "face": "(111)", "cells_in_the_ending": 1, "outer_planes_before_relaxing": "N, Fe₄ at 1.1 Å, N at 2.2 Å", "on_the_relaxed_bare_face": "each element's outermost atom lies at a depth of 0.0 Å for N and 1.0 Å for Fe", "bare_work_function_eV": 5.66}, "film": {"formula": "ZrW2", "space_group": "Fd-3m", "lattice_lengths_A": [7.607, 7.607, 7.607], "face": "(111)", "cells_in_the_ending": 1, "outer_planes_before_relaxing": "W₃, Zr at 1.6 Å, W at 2.2 Å, Zr at 2.7 Å", "on_the_relaxed_bare_face": "each element's outermost atom lies at a depth of 0.0 Å for W and 1.5 Å for Zr", "note": "The lattice lengths are the unstrained crystal's, and the bare levels the strained film's.", "bare_work_function_eV": 5.1}, "fit": "1 cell of ZrW₂(111) on 1 of Fe₄N(111), with [01-1] along [10-1], in 24.9 Å² and 48 atoms; the film is strained by −0.4% and −0.4% in the plane and +0.3% along its normal", "values": {"work_of_separation_J_per_m2": 5.11, "shortest_distance_across_A": 2.06, "contact_potential_eV": -0.56}, "standard_errors": {"work_of_separation_J_per_m2": 0.04, "contact_potential_eV": 0.77, "shortest_distance_across_A": 0.25}, "definitions": {"work_of_separation_J_per_m2": "The energy to part the interface into two relaxed slabs, with the film still strained.", "shortest_distance_across_A": "The shortest distance between an atom of the substrate and one of the film.", "contact_potential_eV": "The film's work function less the substrate's, on the bare faces that join.", "standard_errors": "Rough allowances for tied endings, a field in a slab, charge in r²SCAN's bands or a semimetal's gap on the k-mesh. They aren't statistical, and leave out the method's own error."}, "search": ["the learned potential PET-MAD, with D3's dispersion, relaxed 96 placings of 6 pairs of endings, and has a work of separation of 6.12 J/m² for this one", "Fe₄N ends, before relaxing and in one cell of its face, in N, Fe₄ at 1.1 Å, N at 2.2 Å", "ZrW₂ ends, before relaxing and in one cell of its face, in W₃, Zr at 1.6 Å, W at 2.2 Å, Zr at 2.7 Å", "the potential has no spin, and was given Cr in place of Fe", "in the search, magnetic Fe₄N kept its bulk's structure throughout"], "other_endings": ["in the same DFT with Fe₄N ending in Fe₄, N at 1.1 Å, Fe₄ at 2.2 Å, which ranks 0.06 J/m² behind: contact potential +0.34 eV and work of separation 5.07 J/m², with a bare work function of 4.76 eV for Fe₄N and W–Fe nearest across (its joined cell's furthest atom, of Fe, moved 0.33 Å)", "in the same DFT with ZrW₂ ending in Zr, W at 0.5 Å, Zr at 1.1 Å, W₃ at 2.7 Å, which ranks 0.11 J/m² behind: contact potential −2.10 eV and work of separation 5.03 J/m², with a bare work function of 3.56 eV for ZrW₂ and W–N nearest across (its joined cell's furthest atom, of Fe, moved 0.44 Å)", "another pair of endings ties with the first, in this ranking or in the potential's alone, so its values could have come first"], "bonding": "shortest distance across 2.06 Å (W–N, the film's atom first); contacts within 1.17 times their covalent radii and 0.7 Å of both atoms' shortest: W–N 12.1 per nm² at 2.06–2.07 Å", "magnetism": ["bulk Fe₄N is ferromagnetic, with 2.7 to 3.1 µB on Fe and 10.9 µB for each formula unit, which came lowest from 6 collinear starts in VASP's r²SCAN before it was relaxed, by 132 meV for each magnetic atom; longer and non-collinear orders weren't tried, and the real crystal's may differ", "in our DFT code's spheres, which differ from VASP's, its magnetic atoms nearest the interface have 2.5 to 3.0 µB on Fe, against 2.6 to 3.1 µB on Fe at the bare face; inside the slab they have 2.5 to 3.1 µB on Fe", "with spins started as in the bulk, the joined cell has 65.1 µB, and its parts 66.9"], "moments_of_the_structures_atoms_bohr_magnetons": [3.18, 2.79, 2.8, 2.8, 0.04, 3.11, 2.5, 2.5, 2.5, 0.08, 3.1, 2.52, 2.52, 2.52, 0.08, 3.11, 2.52, 2.52, 2.52, 0.07, 3.1, 2.5, 2.5, 2.5, 0.04, 3.03, 2.46, 2.46, 2.46, 0.02, -0.17, -0.11, 0.02, -0.01, -0.01, -0.01, 0.0, 0.01, -0.0, 0.0, 0.0, 0.01, -0.0, -0.06, 0.02, -0.01, -0.01, -0.01], "structure": {"cell_A": [[5.359, 0.0, 0.0], [-2.68, 4.641, 0.0], [0.0, 0.0, 38.4]], "symbols": "Fe Fe Fe Fe N Fe Fe Fe Fe N Fe Fe Fe Fe N Fe Fe Fe Fe N Fe Fe Fe Fe N Fe Fe Fe Fe N Zr W Zr W W W Zr W Zr W W W Zr W Zr W W W", "substrate_atoms": 30, "positions_from_the_learned_potential_A": [[-0.0, 0.0, 6.86], [1.34, 2.32, 6.86], [2.68, 0.0, 6.86], [-1.34, 2.32, 6.86], [-0.0, 3.09, 7.95], [2.68, 1.55, 9.04], [-1.34, 3.87, 9.04], [-0.0, 1.55, 9.04], [1.34, 3.87, 9.04], [-0.0, 0.0, 10.14], [0.0, 3.09, 11.23], [4.02, 0.77, 11.23], [2.68, 3.09, 11.23], [1.34, 0.77, 11.23], [2.68, 1.55, 12.33], [-0.0, 0.0, 13.42], [1.34, 2.32, 13.42], [2.68, 0.0, 13.42], [-1.34, 2.32, 13.42], [0.0, 3.09, 14.51], [2.68, 1.55, 15.61], [-1.34, 3.87, 15.61], [0.0, 1.55, 15.61], [1.34, 3.87, 15.61], [-0.0, 0.0, 16.7], [0.0, 3.09, 17.79], [4.02, 0.77, 17.79], [2.68, 3.09, 17.79], [1.34, 0.77, 17.79], [2.68, 1.55, 18.89], [-0.0, 0.03, 31.54], [2.68, 1.57, 31.05], [0.0, 3.12, 30.56], [2.68, 3.12, 28.96], [4.02, 0.79, 28.96], [1.33, 0.79, 28.96], [-0.0, 3.11, 27.3], [-0.0, 0.02, 26.75], [2.67, 1.56, 26.19], [-0.0, 1.56, 24.54], [-1.34, 3.89, 24.54], [1.34, 3.89, 24.54], [2.68, 1.56, 22.88], [-0.0, 3.11, 22.38], [0.0, 0.01, 21.71], [0.0, 4.62, 20.19], [1.31, 2.35, 20.18], [-1.31, 2.35, 20.18]], "relaxed_positions_A": [[0.0, 0.0, 6.86], [1.34, 2.32, 6.86], [2.68, 0.0, 6.86], [-1.34, 2.32, 6.86], [0.0, 3.09, 7.95], [2.68, 1.55, 9.04], [-1.34, 3.87, 9.04], [0.0, 1.55, 9.04], [1.34, 3.87, 9.04], [0.0, 0.0, 10.14], [0.0, 3.09, 11.23], [4.02, 0.77, 11.23], [2.68, 3.09, 11.23], [1.34, 0.77, 11.23], [2.68, 1.55, 12.33], [-0.0, 0.0, 13.41], [1.34, 2.32, 13.41], [2.68, -0.0, 13.41], [-1.34, 2.32, 13.41], [-0.0, 3.1, 14.51], [2.68, 1.55, 15.56], [-1.35, 3.87, 15.59], [-0.0, 1.54, 15.59], [1.35, 3.87, 15.59], [-0.0, 0.0, 16.72], [0.0, 3.1, 17.79], [4.0, 0.79, 17.75], [2.68, 3.08, 17.75], [1.35, 0.79, 17.75], [2.68, 1.55, 18.84], [-0.0, 0.02, 31.56], [2.68, 1.56, 31.07], [0.0, 3.12, 30.58], [2.68, 3.11, 28.98], [4.02, 0.79, 28.98], [1.33, 0.79, 28.98], [-0.0, 3.11, 27.31], [-0.0, 0.01, 26.77], [2.68, 1.56, 26.21], [-0.0, 1.55, 24.56], [-1.34, 3.88, 24.56], [1.34, 3.88, 24.56], [2.68, 1.56, 22.89], [-0.0, 3.1, 22.38], [-0.0, 0.01, 21.74], [0.0, 4.62, 20.17], [1.31, 2.34, 20.17], [-1.31, 2.35, 20.17]], "largest_force_eV_per_A": 0.032}, "run_times": ["structure search with the learned potential PET-MAD and D3 (48 atoms): 225 s on 16 vCPUs (AMD EPYC).", "r²SCAN+rVV10 relaxation of a slab in our DFT code, 8 runs (18 to 48 atoms): 31 to 1,669 s each on 16 vCPUs (AMD EPYC, Intel Xeon).", "r²SCAN+rVV10 single point of a slab in our DFT code, 7 runs (18 to 48 atoms): 49 to 1,067 s each on 16 vCPUs (AMD EPYC, Intel Xeon)."]}